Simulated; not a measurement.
{"formula": "BaSe2O5", "space_group": "C2/c", "property": "relaxed structure and formation energy", "method": {"name": "r²SCAN+rVV10", "program": "dft", "known_error": "On layered crystals in our tests, it missed measured formation enthalpies by 0.08 eV per atom and volumes by 1.9% on average. Its competing phases and elements may have used any of our builds. Put on one zero, their energies agreed within 0.13 meV per atom in nine of ten, but about one magnetic run in fifty ended in another state."}, "notes": ["The hull is built from a list of measured and predicted phases of these elements, in the same method. Most of those were relaxed by a learned potential and then loosely by DFT, which in a few left the potential's cell as it was.", "A label such as O1 counts that element's sites, in the structure's order.", "The formation energy is relative to bcc Ba, trigonal Se and O₂ molecules.", "The gap in r²SCAN+rVV10 is typically 20 to 30% too narrow, by our tests."], "structure": {"cell": {"a": 15.068, "b": 4.818, "c": 9.208, "beta": 129.17}, "sites": [["Ba", "4a", 0, 0, 0], ["Se", "8f", 0.1468, 0.4893, 0.3687], ["O", "4e", 0, 0.635, 0.25], ["O", "8f", 0.1279, 0.1516, 0.386], ["O", "8f", 0.1386, 0.5026, 0.1802]], "relaxed_in": "r²SCAN+rVV10", "before_relaxation": {"source": "a calculated one from the Open Quantum Materials Database", "space_group": "C2/c", "cell": {"a": 13.713, "b": 4.853, "c": 9.01, "beta": 123.09}, "sites": [["Ba", "4a", 0, 0, 0], ["Se", "8f", 0.1517, 0.482, 0.3458], ["O", "4e", 0, 0.6321, 0.25], ["O", "8f", 0.1308, 0.1443, 0.3704], ["O", "8f", 0.1459, 0.4831, 0.1539]]}}, "values": {"formation_energy_eV_per_atom": -1.594, "energy_above_hull_meV_per_atom": 50, "cohesive_energy_eV_per_atom": 4.33, "band_gap_eV": 3.42, "gap_is_direct": false, "least_direct_gap_eV": 3.55, "density_g_per_cm3": 4.81, "volume_Å3_per_atom": 16.2, "magnetic_order": "none", "dimensions_of_bonding": 2, "is_polar": false, "nearest_neighbours_Å": {"Se–O": 1.66, "Ba–O": 2.81}, "neighbours": {"Ba": "10 O at 2.81 to 2.93 Å", "Se": "3 O (1 at 1.66, 1 at 1.68 and 1 at 1.88 Å)", "O1": "2 Se at 1.88 Å (136° apart) and 2 Ba at 2.90 Å", "O2": "1 Se at 1.68 Å and 2 Ba at 2.81 and 2.87 Å", "O3": "1 Se at 1.66 Å and 2 Ba at 2.91 and 2.93 Å"}, "lowest_mixture_of_other_formulas": [{"formula": "BaSeO3", "space_group": "P2_1/m", "share_of_atoms": 0.625, "formation_energy_eV_per_atom": -2.12, "structure_is_from": "the Materials Project"}, {"formula": "SeO2", "space_group": "P4_2/mbc", "share_of_atoms": 0.375, "formation_energy_eV_per_atom": -0.753, "structure_is_from": "the Materials Project"}], "energy_above_that_mixture_meV_per_atom": 13}, "notes_on_the_results": {"notes": ["DFT reaches this structure both by itself and after a learned potential has taken the relaxation's first steps. No distortion of lower symmetry was looked for, except any that an order of spins or orbitals brings, so the crystal may be unstable against one.", "Through its 10 O, Ba shares faces with 2 Ba, edges with 2 Ba and 4 Se, and corners with 4 Se. Through its 3 O, Se shares edges with 2 Ba, and corners with 2 Ba and 1 Se (Se–O–Se 136°).", "The strongest bonds, judged by their lengths, form layers, and the shortest contact between those is Se–O at 2.72 Å.", "The crystal lies 50 meV per atom above another structure of this formula, one from the Materials Project in space group P2_1/c. That structure has a formation energy of −1.644 eV per atom and 15.9 Å³ per atom, and is listed with 32 atoms in its primitive cell. On its own mesh of k-points, that structure's gap is 3.9 eV in r²SCAN+rVV10. The Materials Project or the COD lists a sample in that space group.", "No moments survive from a start with parallel spins.", "The band gap is indirect, from a point near k = (0, 0.58, 0) to a point near k = (0, 0.3, 0). The least direct gap lies at a point near k = (0, 0.36, 0). Here k is in the reciprocal axes of the conventional cell."]}, "run_times": {"relaxation_and_ground_state": ["The learned potential PET-MAD, first guess at the structure, which DFT may not use (16 atoms): 17 s on 4 vCPUs (AMD EPYC).", "r²SCAN+rVV10 single point, 2 runs (16 atoms, 45 k-points, spin-polarised): 8 to 10 s each on 16 vCPUs (AMD EPYC).", "r²SCAN+rVV10 relaxation, 4 runs (16 atoms): from 6 s (30 k-points, 3 steps) to 16 s (45 k-points, 11 steps) on 16 vCPUs (AMD EPYC), summing to 45 s.", "r²SCAN+rVV10 single point with band energies, 2 runs (16 atoms, 45 k-points): 10 s (bands at 66 k-points) and 13 s (bands at 102 k-points) on 16 vCPUs (AMD EPYC).", "r²SCAN+rVV10 single point with band energies (16 atoms, 45 k-points, bands at 17 k-points): 16 s on 4 vCPUs (AMD EPYC).", "Together these used 25 vCPU-minutes."]}}